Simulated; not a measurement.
{"formula": "WP4O13", "space_group": "P-1", "property": "relaxed structure and formation energy", "method": {"name": "r²SCAN+rVV10", "program": "dft", "known_error": "On layered crystals in our tests, it missed measured formation enthalpies by 0.08 eV per atom and volumes by 1.9% on average. Its competing phases and elements may have used any of our builds. Put on one zero, their energies agreed within 0.13 meV per atom in nine of ten, but about one magnetic run in fifty ended in another state."}, "notes": ["The values with spin–orbit coupling rest on a further run, with no atom moved. All the others leave it out.", "The hull is built from a list of measured and predicted phases of these elements, in the same method. Most of those were relaxed by a learned potential and then loosely by DFT, which in a few left the potential's cell as it was.", "In our tests the cohesive energies of 22 transition metals missed by 0.4 eV per atom on average, and a compound carries its elements' errors in proportion.", "A label such as P1 counts that element's sites, in the structure's order.", "The formation energy is relative to bcc W, black P (measured enthalpies usually start from red P or else from white P, which lies higher) and O₂ molecules.", "The gap in r²SCAN+rVV10 is typically 20 to 30% too narrow, by our tests."], "values": {"formation_energy_eV_per_atom": -2.168, "energy_above_hull_meV_per_atom": 75, "cohesive_energy_eV_per_atom": 5.48, "band_gap_eV": 2.38, "gap_is_direct": true, "least_direct_gap_eV": 2.38, "density_g_per_cm3": 3.78, "volume_Å3_per_atom": 12.57, "magnetic_order": "none", "formation_energy_with_spin_orbit_eV_per_atom": -2.165, "band_gap_with_spin_orbit_eV": 2.3, "least_direct_gap_with_spin_orbit_eV": 2.3, "dimensions_of_bonding": 2, "is_polar": false, "nearest_neighbours_Å": {"P–O": 1.44, "W–O": 1.88}, "neighbours": {"W": "6 O at 1.88 to 1.92 Å [WO₆ octahedron, angles 86 to 95°]", "P1, P2, P3 and P4": "4 O at 1.44 to 1.63 Å", "O1, O2, O4, O6, O7 and O11": "1 P at 1.56 to 1.58 Å and 1 W at 1.88 to 1.92 Å (P–O–W 137 to 171°)", "O3, O9, O10 and O13": "1 P at 1.44 to 1.45 Å", "O5, O8 and O12": "2 P at 1.58 to 1.63 Å (125 to 134° apart)"}, "lowest_mixture_of_other_formulas": [{"formula": "WO(P2O7)", "space_group": "C2/m", "share_of_atoms": 0.611, "formation_energy_eV_per_atom": -2.294, "structure_is_from": "the Materials Project"}, {"formula": "P2O5", "space_group": "Pnma", "share_of_atoms": 0.389, "formation_energy_eV_per_atom": -2.163, "structure_is_from": "the Materials Project"}], "energy_above_that_mixture_meV_per_atom": 75}, "structure": {"cell": {"a": 5.08, "b": 7.75, "c": 11.802, "alpha": 82.84, "beta": 79.74, "gamma": 84.91}, "sites": [["W", "2i", 0.0889, 0.0448, 0.2711], ["P", "2i", 0.0437, 0.3621, 0.6978], ["P", "2i", 0.3077, 0.1278, 0.8655], ["P", "2i", 0.3748, 0.409, 0.1995], ["P", "2i", 0.4821, 0.2071, 0.4134], ["O", "2i", 0.0418, 0.8084, 0.339], ["O", "2i", 0.0808, 0.0117, 0.8501], ["O", "2i", 0.1083, 0.5089, 0.612], ["O", "2i", 0.1581, 0.273, 0.2033], ["O", "2i", 0.2064, 0.5912, 0.2015], ["O", "2i", 0.2501, 0.0949, 0.3962], ["O", "2i", 0.2538, 0.8839, 0.6513], ["O", "2i", 0.2694, 0.2951, 0.7734], ["O", "2i", 0.3134, 0.1689, 0.981], ["O", "2i", 0.3897, 0.601, 0.889], ["O", "2i", 0.4296, 0.9665, 0.1957], ["O", "2i", 0.4365, 0.3788, 0.3297], ["O", "2i", 0.4883, 0.2282, 0.5331]], "relaxed_in": "r²SCAN+rVV10", "before_relaxation": {"source": "a calculated one from the Materials Project", "space_group": "P1", "cell": {"a": 5.213, "b": 7.993, "c": 13.955, "alpha": 78.48, "beta": 86.59, "gamma": 81.32}, "sites": [["W", "1a", 0, 0, 0], ["W", "1a", 0.1215, 0.8987, 0.4867], ["P", "1a", 0.2052, 0.3814, 0.9236], ["P", "1a", 0.2461, 0.3004, 0.4491], ["P", "1a", 0.4389, 0.1592, 0.109], ["P", "1a", 0.5566, 0.0548, 0.5976], ["P", "1a", 0.5619, 0.8314, 0.8971], ["P", "1a", 0.6855, 0.7463, 0.3732], ["P", "1a", 0.8702, 0.5989, 0.0489], ["P", "1a", 0.9047, 0.5261, 0.5612], ["O", "1a", 0.0169, 0.2374, 0.9378], ["O", "1a", 0.0351, 0.5475, 0.9543], ["O", "1a", 0.0708, 0.3492, 0.5426], ["O", "1a", 0.1093, 0.6597, 0.5447], ["O", "1a", 0.1196, 0.1418, 0.4298], ["O", "1a", 0.2652, 0.0247, 0.0845], ["O", "1a", 0.272, 0.4438, 0.3686], ["O", "1a", 0.275, 0.9194, 0.9105], ["O", "1a", 0.3319, 0.4193, 0.8279], ["O", "1a", 0.3716, 0.9237, 0.5773], ["O", "1a", 0.3846, 0.2033, 0.2049], ["O", "1a", 0.3986, 0.3136, 0.0141], ["O", "1a", 0.4046, 0.8347, 0.3998], ["O", "1a", 0.5066, 0.1155, 0.6894], ["O", "1a", 0.5138, 0.2071, 0.4996], ["O", "1a", 0.5986, 0.6906, 0.0002], ["O", "1a", 0.6304, 0.7591, 0.8097], ["O", "1a", 0.7196, 0.7087, 0.2753], ["O", "1a", 0.7271, 0.0758, 0.0889], ["O", "1a", 0.7339, 0.585, 0.4637], ["O", "1a", 0.7369, 0.9709, 0.9158], ["O", "1a", 0.7577, 0.5104, 0.6535], ["O", "1a", 0.837, 0.9647, 0.576], ["O", "1a", 0.8515, 0.4575, 0.1312], ["O", "1a", 0.8693, 0.8753, 0.3966], ["O", "1a", 0.9972, 0.7605, 0.0638]]}}, "notes_on_the_results": {"notes": ["DFT reaches this structure both by itself and after a learned potential has taken the relaxation's first steps. No distortion of lower symmetry was looked for, except any that an order of spins or orbitals brings, so the crystal may be unstable against one.", "The crystal's relaxation began in space group P1 with 36 atoms in the primitive cell, and ended within 0.03 Å of the higher symmetry of space group P-1.", "Through its 6 O, W shares corners with 6 P. Through their 4 O, P1 and P3 each share corners with 1 W and 2 P (P–O–P 125 to 134°). Through their 4 O, P2 and P4 each share corners with 2 W and 1 P (P–O–P 132 to 134°).", "The strongest bonds, judged by their lengths, form layers, and the shortest contact between those is O–O at 2.80 Å.", "Another structure of this formula, one from the Materials Project in space group P2_12_12_1, lies 5 meV per atom above the crystal, which counts as a tie, and has nearly the same volume.", "No moments survive from a start with parallel spins.", "The band gap is direct, at the zone-boundary point k = (0, 0, 0.5). The valence bands are as high at a point near k = (0.05, 0.21, −0.32), to within 0.01 eV. Here k is in the reciprocal axes of the conventional cell."]}, "run_times": {"relaxation_and_ground_state": ["The learned potential PET-MAD, first guess at the structure, which DFT may not use (36 atoms): 81 s on 4 vCPUs (AMD EPYC).", "r²SCAN+rVV10 single point, 3 runs (36 atoms): from 11 s (16 k-points) to 25 s (24 k-points, spin-polarised) on 16 vCPUs (AMD EPYC), summing to 56 s.", "r²SCAN+rVV10 relaxation, 4 runs (36 atoms): from 12 s (16 k-points, 2 steps) to 40 s (108 k-points, 2 steps) on 16 vCPUs (AMD EPYC), summing to 2.0 min.", "r²SCAN+rVV10 single point with band energies, 3 runs (36 atoms, 24 k-points): from 14 s (bands at 30 k-points) to 35 s (bands at 111 k-points) on 16 vCPUs (AMD EPYC), summing to 65 s.", "r²SCAN+rVV10+SOC single point with band energies (36 atoms, 16 k-points, bands at 15 k-points): 38 s on 16 vCPUs (AMD EPYC).", "Together these used 80 vCPU-minutes."]}}